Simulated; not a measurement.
{"formula": "La2MgGa3", "space_group": "Fmmm", "property": "Bader charges", "method": {"name": "r²SCAN, with Bader's analysis of the density", "program": "our DFT code", "known_error": "In our tests on over 100 crystals, our DFT code's and VASP's mean charges of an element differed by 0.01 e in the median, and by about 0.3 e at most, in perchlorates, where our DFT code's match a calculation with all the electrons."}, "notes": ["Sites are numbered by element in the order of the structure's list, and are given only where an element's atoms differ by 0.05 e or more.", "A Bader charge is not an oxidation state: in a salt it's usually smaller, and in an alloy it also counts how the atoms share the space.", "Our own script averages the atoms' charges, and gives any maximum of the density on a bond between two like atoms of a non-metal or metalloid to those atoms.", "Electrons between the atoms, as in an electride, count as an atom's unless the density has a maximum there."], "caution": "The crystal's structure or ground state is in some doubt; see the notes after the results.", "structure": {"cell": {"a": 8.428, "b": 9.07, "c": 15.65}, "sites": [["La", "8f", 0.25, 0.25, 0.25], ["La", "8g", 0.2476, 0, 0], ["Mg", "8i", 0, 0, 0.3329], ["Ga", "8i", 0, 0, 0.1621], ["Ga", "16m", 0, 0.2435, 0.0808]], "relaxed_in": "r²SCAN", "starting_structure": "a calculated one from the Alexandria database"}, "values": {"mean_charges_e": {"La": 1.33, "Mg": 1.21, "Ga": -1.29}, "charges_of_unlike_sites_e": {"La1": 1.29, "La2": 1.37, "Ga1": -1.39, "Ga2": -1.24}, "mean_basin_volumes_Å3": {"La": 25.5, "Mg": 9.9, "Ga": 29.5}}, "ground_state": {"method": "r²SCAN", "program": "our DFT code", "energy_above_hull_meV_per_atom": 90, "magnetic_order": "ferromagnetic", "kind_of_order_is_decided_in_this_method": false}, "notes_on_the_results": {"notes": ["The remaining notes are on the crystal's structure and ground state.", "The magnetic order is undecided, since the lowest states are too close to rank with confidence. DFT often gives a metal weak moments that the real one lacks, so this one's may not be real."]}, "run_times": {"this_property": ["Our DFT code, r²SCAN single point with Bader charges (12 atoms, 288 k-points, spin-polarised): 1.7 min on 16 vCPUs (AMD EPYC)."]}}